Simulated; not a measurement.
{"formula": "Zr2Zn2GaAl", "space_group": "P-6m2", "property": "electric field gradients and quadrupole couplings", "method": {"name": "r²SCAN", "program": "dft", "known_error": "In our tests on 74 crystals, 83 quadrupole couplings of various elements lay typically 10% from the measured ones, and within 25% four times in five, though small ones can be far off."}, "notes": ["The gradients are for atoms at rest. Vzz is the tensor's principal value of largest size. A coupling is the size of eQVzz/h, for the isotope's tabulated quadrupole moment Q (Stone, IAEA, INDC(NDS)-0833, 2021). A site's number counts its element's sites in the structure's order."], "caution": "Some of these results are doubtful; see the notes after them.", "structure": {"cell": {"a": 4.29, "c": 6.493}, "sites": [["Zr", "2g", 0, 0, 0.25], ["Zn", "1c", "1/3", "2/3", 0], ["Zn", "1f", "2/3", "1/3", 0.5], ["Ga", "1d", "1/3", "2/3", 0.5], ["Al", "1e", "2/3", "1/3", 0]], "relaxed_in": "r²SCAN", "starting_structure": "a calculated one from the Open Quantum Materials Database"}, "values": {"sites": {"Zr": {"Vzz_1e21_V_per_m2": -10.6, "asymmetry": 0.0, "isotope": "91Zr", "quadrupole_coupling_size_MHz": 45.3, "highest_NQR_line_MHz": 13.6}, "Zn1": {"Vzz_1e21_V_per_m2": 4.18, "asymmetry": 0.0, "isotope": "67Zn", "quadrupole_coupling_size_MHz": 12.3, "highest_NQR_line_MHz": 3.7}, "Zn2": {"Vzz_1e21_V_per_m2": 2.2, "asymmetry": 0.0, "isotope": "67Zn", "quadrupole_coupling_size_MHz": 6.49, "highest_NQR_line_MHz": 1.95}, "Ga": {"Vzz_1e21_V_per_m2": 5.35, "asymmetry": 0.0, "isotope": "69Ga", "quadrupole_coupling_size_MHz": 22.1, "highest_NQR_line_MHz": 11.1}, "Al": {"Vzz_1e21_V_per_m2": 1.86, "asymmetry": 0.0, "Vzz_axis": "along c", "isotope": "27Al", "quadrupole_coupling_size_MHz": 6.6, "highest_NQR_line_MHz": 1.98}}}, "ground_state": {"method": "r²SCAN", "program": "dft", "energy_above_hull_meV_per_atom": 12, "magnetic_order": "none"}, "notes_on_the_results": {"notes": ["By Löwdin's projections, Al's p orbital along the axis of Vzz holds 0.95 electrons, and the two across it 1.00 each on average. These counts move charge from anions to cations, so they compare only between sites with like neighbours, and to about 0.03 electron. In our tests an imbalance of under 0.2 electron followed the gradient poorly.", "At Zr, Zn1, Zn2 and Ga, a coarser mesh of k-points may change the gradient by up to a quarter, or by 0.04 × 10²¹ V/m² where it is small."]}, "run_times": {"this_property": ["r²SCAN single point with electric field gradients, 2 runs (6 atoms): 27 s (2,250 k-points) and 42 s (4,693 k-points) on 4 vCPUs (AMD EPYC).", "r²SCAN single point (6 atoms, 1,152 k-points): 22 s on 4 vCPUs (AMD EPYC).", "Together these used 6.1 vCPU-minutes."]}}